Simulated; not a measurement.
{"formula": "Sr2Pd3Ga", "space_group": "P6_3/mmc", "property": "electric field gradients and quadrupole couplings", "method": {"name": "r²SCAN", "program": "our DFT code", "known_error": "In our tests on 74 crystals, 83 quadrupole couplings of various elements lay typically 10% from the measured ones, and within 25% four times in five, though small ones can be far off."}, "notes": ["The gradients are for atoms at rest. Vzz is the tensor's principal value of largest size. A coupling is the size of eQVzz/h, for the isotope's tabulated quadrupole moment Q (Stone, IAEA, INDC(NDS)-0833, 2021).", "The gradient at Pd is what is left of large parts that cancel. In our repeats of gradients over 0.3 × 10²¹ V/m² that passed our other checks, our DFT code's and VASP's sizes differed by over a quarter at 3 of 36 sites of Pd and 12 of 55 of Pt."], "caution": "Some of these results are doubtful; see the notes after them.", "values": {"sites": {"Sr": {"Vzz_1e21_V_per_m2": 0.65, "asymmetry": 0.0, "isotope": "87Sr", "quadrupole_coupling_size_MHz": 4.8, "highest_NQR_line_MHz": 0.8}, "Pd": {"Vzz_1e21_V_per_m2": -9.89, "asymmetry": 0.27, "isotope": "105Pd", "quadrupole_coupling_size_MHz": 158, "highest_NQR_line_MHz": 46.7}, "Ga": {"Vzz_1e21_V_per_m2": -3.72, "asymmetry": 0.0, "Vzz_axis": "along c", "isotope": "69Ga", "quadrupole_coupling_size_MHz": 15.4, "highest_NQR_line_MHz": 7.69}}}, "structure": {"cell": {"a": 5.755, "c": 8.583}, "sites": [["Sr", "4f", "1/3", "2/3", 0.0626], ["Pd", "6h", 0.8351, 0.6702, 0.25], ["Ga", "2a", 0, 0, 0]], "relaxed_in": "r²SCAN", "starting_structure": "a calculated one from the Alexandria database"}, "ground_state": {"method": "r²SCAN", "program": "our DFT code", "energy_above_hull_meV_per_atom": 54, "magnetic_order": "none"}, "repeats": [{"of": "a calculation of field gradients", "report": ["Electric field gradients at Ga, by VASP in r²SCAN, for the crystal at rest. Vzz is the tensor's principal value of largest size, in 10²¹ V/m², and η its asymmetry. C_Q is the size of eQVzz/h, for ⁶⁹Ga, which has spin 3/2 and Q = +171 mb. Every atom is held where it was in our DFT code's calculation of the field gradients.", "Ga: Vzz = −3.32 along c and η = 0, so ⁶⁹Ga has C_Q = 13.7 MHz and its NQR line at 6.86 MHz.", "Vzz at other sites: Sr +0.61, Pd −9.85.", "In our tests in r²SCAN, gradients of over 10²¹ V/m² differed between the two codes by 2.5% in the median, and by 14% or more at one site in ten.", "The number of sites follows from the structure, which the repeat holds, so it isn't checked."]}], "notes_on_the_results": {"notes": ["By Löwdin's projections, Ga's p orbital along the axis of Vzz holds 0.76 electrons, and the two across it 0.70 each on average. These counts move charge from anions to cations, so they compare only between sites with like neighbours, and to about 0.03 electron. In our tests an imbalance of under 0.2 electron followed the gradient poorly.", "At Sr and Pd, a coarser mesh of k-points may change the gradient by up to a quarter, or by 0.04 × 10²¹ V/m² where it is small."]}, "run_times": {"this_property": ["Our DFT code, r²SCAN single point with electric field gradients (12 atoms, 968 k-points): 9 s on 16 vCPUs (AMD EPYC).", "Our DFT code, r²SCAN single point with electric field gradients (12 atoms, 486 k-points): 22 s on 4 vCPUs (AMD EPYC).", "Our DFT code, r²SCAN single point (12 atoms, 486 k-points): 37 s on 4 vCPUs (AMD EPYC).", "Together these used 6.3 vCPU-minutes."]}}